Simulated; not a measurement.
{"formula": "Y6C2NS3", "space_group": "C2/m", "property": "Bader charges", "method": {"name": "r²SCAN, with Bader's analysis of the density", "program": "our DFT code", "known_error": "In our tests on over 100 crystals, our DFT code's and VASP's mean charges of an element differed by 0.01 e in the median, and by about 0.3 e at most, in perchlorates, where our DFT code's match a calculation with all the electrons."}, "notes": ["A Bader charge is not an oxidation state: in a salt it's usually smaller, and in an alloy it also counts how the atoms share the space.", "Our own script averages the atoms' charges, and gives any maximum of the density on a bond between two like atoms of a non-metal or metalloid to those atoms.", "Electrons between the atoms, as in an electride, count as an atom's unless the density has a maximum there."], "values": {"mean_charges_e": {"Y": 1.86, "C": -2.31, "N": -2.01, "S": -1.51}, "mean_basin_volumes_Å3": {"Y": 14.2, "C": 20.6, "N": 18.1, "S": 26.0}}, "structure": {"cell": {"a": 16.493, "b": 3.69, "c": 7.602, "beta": 105.81}, "sites": [["Y", "4i", 0.1583, 0, 0.1044], ["Y", "4i", 0.1746, 0, 0.5623], ["Y", "4i", 0.4906, 0, 0.7711], ["C", "4i", 0.3359, 0, 0.6712], ["N", "2a", 0, 0, 0], ["S", "2c", 0, 0, 0.5], ["S", "4i", 0.3341, 0, 0.1663]], "relaxed_in": "r²SCAN", "starting_structure": "a calculated one from the Alexandria database"}, "ground_state": {"method": "r²SCAN", "program": "our DFT code", "energy_above_hull_meV_per_atom": 5, "magnetic_order": "none"}, "run_times": {"this_property": ["Our DFT code, r²SCAN single point with Bader charges (12 atoms, 441 k-points): 12 s on 16 vCPUs (AMD EPYC)."]}}